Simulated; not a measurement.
{"formula": "La3Cu6Ga5", "space_group": "Immm", "property": "relaxed structure and formation energy", "method": {"name": "r²SCAN", "program": "dft", "known_error": "On alloys and other crystals with few anions or none in our tests, it missed measured formation enthalpies by 0.05 eV per atom and volumes by 1.5% on average. Its competing phases and elements may have used any of our builds. Put on one zero, their energies agreed within 0.13 meV per atom in nine of ten, but about one magnetic run in fifty ended in another state."}, "notes": ["The hull is built from a list of measured and predicted phases of these elements, in the same method. Most of those were relaxed by a learned potential and then loosely by DFT, which in a few left the potential's cell as it was.", "In our tests the cohesive energies of 22 transition metals missed by 0.4 eV per atom on average, and a compound carries its elements' errors in proportion.", "The states at the Fermi level are averaged over about 0.1 eV.", "A label such as La1 counts that element's sites, in the structure's order.", "The formation energy is relative to double hcp La, fcc Cu and α-Ga.", "Our list of phases has no other structure of this formula, so none was compared."], "structure": {"cell": {"a": 4.395, "b": 8.789, "c": 13.138}, "sites": [["La", "2a", 0, 0, 0], ["La", "4i", 0, 0, 0.3035], ["Cu", "4h", 0, 0.1914, 0.5], ["Cu", "8l", 0, 0.2807, 0.1284], ["Ga", "2d", 0.5, 0, 0.5], ["Ga", "8l", 0, 0.3522, 0.3408]], "relaxed_in": "r²SCAN", "before_relaxation": {"source": "a calculated one from the Alexandria database", "space_group": "Immm", "cell": {"a": 4.439, "b": 8.884, "c": 13.116}, "sites": [["La", "2a", 0, 0, 0], ["La", "4i", 0, 0, 0.3045], ["Cu", "4h", 0, 0.1955, 0.5], ["Cu", "8l", 0, 0.2811, 0.1299], ["Ga", "2d", 0.5, 0, 0.5], ["Ga", "8l", 0, 0.3523, 0.3382]]}}, "values": {"formation_energy_eV_per_atom": -0.411, "energy_above_hull_meV_per_atom": 66, "cohesive_energy_eV_per_atom": 3.94, "band_gap_eV": 0.0, "states_at_fermi_level_per_eV_per_atom": 0.61, "unenhanced_sommerfeld_coefficient_mJ_per_K2_per_mol_of_atoms": 1.45, "density_g_per_cm3": 7.5, "volume_Å3_per_atom": 18.13, "magnetic_order": "none", "dimensions_of_bonding": 3, "is_polar": false, "nearest_neighbours_Å": {"Cu–Ga": 2.52, "La–Cu": 2.99}, "neighbours": {"La1": "8 Cu (4 at 2.99 and 4 at 3.49 Å), 8 Ga at 3.30 Å and 2 La at 3.99 Å", "La2": "8 Cu (4 at 3.06, 2 at 3.08 and 2 at 3.37 Å), 8 Ga (2 at 3.13, 4 at 3.18 and 2 at 3.39 Å) and 1 La at 3.99 Å", "Cu1": "4 Ga (2 at 2.52 and 2 at 2.77 Å), 4 Cu at 2.78 Å and 4 La (2 at 3.08 and 2 at 3.49 Å) [1 more Cu at 3.36 Å]", "Cu2": "4 Ga (2 at 2.52, 1 at 2.56 and 1 at 2.86 Å), 2 Cu at 2.78 Å and 4 La (1 at 2.99, 2 at 3.06 and 1 at 3.37 Å)", "Ga1": "8 Cu (4 at 2.56 and 4 at 2.77 Å) and 4 La at 3.39 Å", "Ga2": "4 Cu (3 at 2.52 and 1 at 2.86 Å), 1 Ga at 2.60 Å and 5 La (1 at 3.13, 2 at 3.18 and 2 at 3.30 Å)"}, "lowest_mixture_of_other_formulas": [{"formula": "LaGa2", "space_group": "P6/mmm", "share_of_atoms": 0.536, "formation_energy_eV_per_atom": -0.819, "structure_is_from": "the Materials Project"}, {"formula": "LaCu13", "space_group": "Fm-3c", "share_of_atoms": 0.438, "formation_energy_eV_per_atom": -0.077, "structure_is_from": "the Materials Project"}, {"formula": "LaCu5", "space_group": "P6/mmm", "share_of_atoms": 0.027, "formation_energy_eV_per_atom": -0.137, "structure_is_from": "the Materials Project"}], "energy_above_that_mixture_meV_per_atom": 66}, "notes_on_the_results": {"notes": ["DFT reaches this structure both by itself and after a learned potential has taken the relaxation's first steps. No distortion of lower symmetry was looked for, except any that an order of spins or orbitals brings, so the crystal may be unstable against one.", "No lower state came from starting with parallel spins."]}, "run_times": {"relaxation_and_ground_state": ["The learned potential PET-MAD, first guess at the structure, which DFT may not use (14 atoms): 13 s on 4 vCPUs (AMD EPYC).", "r²SCAN single point, 5 runs (14 atoms): from 13 s (135 k-points, light settings) to 37 s (135 k-points, spin-polarised, light settings) on 4 vCPUs, summing to 1.8 min.", "r²SCAN single point (14 atoms, 400 k-points): 17 s on 16 vCPUs (Intel Xeon).", "r²SCAN relaxation, 3 runs (14 atoms): from 8 s (72 k-points, 4 steps) to 19 s (400 k-points, 5 steps) on 16 vCPUs, summing to 45 s.", "r²SCAN single point with band energies (14 atoms, 189 k-points, bands at 161 k-points): 12 s on 16 vCPUs (Intel Xeon).", "Together these used 28 vCPU-minutes."]}}